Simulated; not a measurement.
{"defect": "interstitial H", "place": "2.4 Å into the GaN from interface 2, the N face, (000-1), of GaN under HfO₂", "stack": "HfO₂ on GaN(0001)", "series": ["interstitial H in a stack of HfO₂ on GaN(0001), by its depth at interface 2, the N face, (000-1), of GaN under HfO₂"], "model": "The clean cell has 263 atoms and is 11.5 × 11.5 Å in the plane. It repeats 13 Å of GaN and 10 Å of amorphous HfO₂, with no vacuum. The cell is a periodic stack of 13 Å of GaN(0001), at its own r²SCAN lattice in the plane, and 10 Å of amorphous HfO₂, of about 9.7 g/cm³. The channel's two faces have 14 Ga–O, 12 N–Hf, 3 N–H and 1 Ga–H bonds. The film has just enough oxygen to close every shell. The learned potentials NEP89 and PET-MAD melted the film and cooled it over about 110 ps, with restraints that kept the faces' chosen bonds, the layers and a small dipole, and kept it from crystallising. It was chosen from several such quenches for a clean gap and a weak field in the channel, in r²SCAN. r²SCAN made and undid 12 defects in it, to let it settle, and relaxed its atoms and its period. A real interface has many local structures, and this is only one model.", "method": "Plane-wave PAW DFT in our DFT code, with waves that fade out about a cutoff of 510 eV and end at 561, the one k-point (¼, ¼, ¼) and 0.01 eV of Gaussian smearing. The meta-GGA r²SCAN and the screened hybrid HSE06 each relaxed all the atoms, at a fixed lattice. The learned potential PET-MAD, which knows no charge, relaxed 70 starts near this site and proposed 32 forms. Rough neutral single points, and then the relaxed states' orbitals, suggested which charges could be stable with the Fermi level between about -0.3 and 3.5 eV on HSE06's scale below. No charge past ±4 was tried, nor past ±2 in a cell that differs from the clean one only by an O atom or an added H. r²SCAN relaxed the likeliest forms, and some that were built by rule, with the charge +1, 0 or −1. In each charge that it held, it also relaxed any new form among the lowest two that another learned potential found from those forms and 32 or more distortions. That search had two rounds, whose starts and forms are counted together, repeats included. The second had more and other distortions, and handed up to twice as many forms to r²SCAN. HSE06 relaxed the lowest of them and further starts, with the charge +1, 0 or −1. Each charge's lowest state was then solved again, in every functional, with a free spin and a search for lower electronic states. A charge counts only if it stays at the defect. Its periodic images are removed by this study's own solution of Komsa and Pasquarello's model, with a Gaussian charge and a fitted dipole between layers of calculated permittivity, lined up at the far atoms. As a check, HSE06 relaxed each state again in a cell of twice the area, without that search. A layer's band edges are calculated apart, in the same functional on a k-mesh, and lined up by the potential at its inner atoms. They are the bulk material's, and lack a thin layer's confinement, though a monolayer's are those of the lone sheet. A crystal's have r²SCAN's shift from spin–orbit coupling, which nothing else has, and a glass's lie in the tails of its bands. No energy has vibrations or temperature.", "known_errors": "Against 10 measured levels of dangling bonds at Si and SiC under SiO₂, HSE06 was 0.58 eV off on average (28% of the gap). That failed our check, as it did no better between like cases than predicting no change. On Si its +1/0 levels were on average 0.31 eV too low (28%), and its 0/−1 levels 0.13 eV too high (12%). On SiC those of a C adatom over a second-layer C, which may not be the measured centre, were 2.01 eV too high (62%). On the hollow site, which was tried afterwards, its +1/0 level was 0.43 eV too low (13%), and its 0/−1 level 0.92 eV too high (28%). Against 46 measured levels of main-group defects in bulk crystals, placed in the middle of such stacks' channels, HSE06 gave a value for 43, and was 0.13 eV off on average (7% of the gap). That missed our marks, but beat predicting no change between like cases. Against 24 measured levels of transition metals placed likewise, HSE06 was 0.18 eV off on average (13% of the gap). That passed our check. Against 9 measured levels in insulators, which are less surely assigned, HSE06 gave a value for 7, and was 0.54 eV off on average (8% of the insulator's calculated gap), mostly too low. That missed our marks, but beat predicting no change between like cases. Against 36 measured valence offsets at insulators, HSE06 was 0.73 eV off on average (36% of their size), mostly too low. That missed our marks, but beat predicting no change between like cases. HSE06's isotropic hyperfine couplings were a median of 22% from 9 measured ones. That missed our marks, but beat predicting no change between like cases. This stack's HSE06 barrier for holes from GaN into amorphous HfO₂, at its (0001) face, is 0.45 eV (75%) over the median of 5 laboratories' measurements, which span 1.1 eV. This stack's HSE06 barrier for holes from GaN into amorphous HfO₂, at its (000-1) face, is 0.71 eV (51%) under one laboratory's measurement. A 4×4 k-mesh moved r²SCAN's formation energies of seven defects by up to 0.03 eV (about 1%) in a stack on Si that is 12 Å wide, and a Si vacancy's by 0.18 eV (about 5%) in one of 11 Å. The search for forms had one round unless the method says two, and it can miss a lower one, above all in a glass. After one round, a harder search put some charge over 0.1 eV lower in r²SCAN in 18 of 70 random defects, by 0.55 eV on average (19% of those formation energies) and up to 1.3. After two, a third round did so in 8 of 50 others, by 0.47 eV on average (23% of those formation energies) and up to 1.0. A state with fewer than two unpaired electrons had our DFT code's light search for lower electronic states, and its standard one lowered none of 180 such states. In 139 defects, VASP's r²SCAN levels on the same structures differed by 0.02 eV on average (0.8% of the first layer's HSE06 gap).", "notes": ["In charge +1 it lies 0.1 Å into the GaN from interface 2, the N face, (000-1), of GaN under HfO₂.", "At a level outside the gap of GaN, one of the two charges would in time give its carrier to those bands. It stays at the defect here, since this thin cell's gap is wider or its own atoms hold it."], "conventions": "Edges, levels and orbitals count from each functional's own valence edge of GaN, where that layer comes nearest to the defect. A formation energy has the Fermi level there, and exchanges atoms with H₂ molecules. Atoms keep their numbers in the clean stack. The near atoms' places count from the defect's centre, with z across the layers. Each is at its periodic image nearest that, so a bond may cross the cell's edge. An IAO charge is an atom's charge in our DFT code's intrinsic atomic orbitals. A distortion includes any shift of whole layers against each other, which so small a cell can exaggerate.", "band_edges_eV": {"HSE06": {"GaN": {"valence": 0.0, "conduction": 3.21}, "amorphous HfO₂": {"valence": -0.66, "conduction": 4.89}}, "HISS": {"GaN": {"valence": 0.0, "conduction": 4.06}, "amorphous HfO₂": {"valence": -0.81, "conduction": 5.55}}, "TASK": {"GaN": {"valence": 0.0, "conduction": 3.11}, "amorphous HfO₂": {"valence": -0.53, "conduction": 4.79}}, "r²SCAN": {"GaN": {"valence": 0.0, "conduction": 2.36}, "amorphous HfO₂": {"valence": -0.47, "conduction": 3.98}}, "G₀W₀ from HSE06, in the bulk crystal, on HSE06's scale, with no like correction to the defect's levels": {"known_error": "G₀W₀'s edges aren't shown to be better than the hybrids'. It has no vertex terms or vibrations, its gap of Si is 1.41 eV, or 26% over the 1.12 measured at room temperature, and a start from r²SCAN made seven crystals' gaps 6 to 15% narrower.", "GaN": {"valence": -0.8, "conduction": 3.11}}}, "lowest held charges as the Fermi level rises through the gap of GaN": {"HSE06": ["+1"], "HISS": ["+1", "−1"], "TASK": ["+1", "−1"], "r²SCAN": ["+1"]}, "charge_transition_levels": [{"charges": "+1/0", "eV": {"HSE06": 5.54, "HISS": 6.15, "TASK": 5.15, "r²SCAN": 4.79}, "against GaN": {"over the conduction edge": ["HSE06", "HISS", "TASK", "r²SCAN"]}, "in_HSE06": {"both_charges_can_be_the_lowest": false, "mass_weighted_distortion_angstrom_root_u": 7.9, "that without the shift of the whole GaN against the rest": 6.8, "note": "The two charges differ in their bonds, so the distortion and any relaxation energy include that rebonding, which may have a barrier.", "from the edges of GaN, eV": {"over_valence": 5.54, "under_conduction": -2.33}, "from the edges of amorphous HfO₂, eV": {"over_valence": 6.2, "under_conduction": -0.65}, "at the fixed atoms of charge 0": {"vertical_level_eV": -0.08, "relaxation_energy_eV": 5.63}, "eV in a cell of twice the area": 5.54}}, {"charges": "+1/−1", "eV": {"HSE06": 3.51, "HISS": 3.99, "TASK": 3.03, "r²SCAN": 2.87}, "against GaN": {"over the conduction edge": ["HSE06", "r²SCAN"], "in the gap": ["HISS", "TASK"]}, "in_HSE06": {"both_charges_can_be_the_lowest": true, "mass_weighted_distortion_angstrom_root_u": 9.0, "note": "The two charges differ in their bonds, so the distortion and any relaxation energy include that rebonding, which may have a barrier.", "from the edges of GaN, eV": {"over_valence": 3.51, "under_conduction": -0.29}, "from the edges of amorphous HfO₂, eV": {"over_valence": 4.17, "under_conduction": 1.39}, "eV in a cell of twice the area": 3.49}}, {"charges": "0/−1", "eV": {"HSE06": 1.47, "HISS": 1.83, "TASK": 0.91, "r²SCAN": 0.95}, "against GaN": {"in the gap": ["HSE06", "HISS", "TASK", "r²SCAN"]}, "in_HSE06": {"both_charges_can_be_the_lowest": false, "note": "The two charges differ in their bonds, so the distortion and any relaxation energy include that rebonding, which may have a barrier.", "from the edges of GaN, eV": {"over_valence": 1.47, "under_conduction": 1.74}, "from the edges of amorphous HfO₂, eV": {"over_valence": 2.13, "under_conduction": 3.43}, "at the fixed atoms of charge 0": {"vertical_level_eV": 2.6, "relaxation_energy_eV": 1.13}, "at the fixed atoms of charge −1": {"vertical_level_eV": 0.64, "relaxation_energy_eV": 0.83}, "eV in a cell of twice the area": 1.45}}], "U = E(q+1) + E(q−1) − 2E(q), in eV, by q": {"0": {"HSE06": -4.07, "HISS": -4.32, "TASK": -4.24, "r²SCAN": -3.85}}, "charge_states": [{"charge": "+1", "formation_energy_eV": {"HSE06": -2.67, "HISS": -3.13, "r²SCAN": -2.04}, "in_HSE06": {"net_spin_moment_mu_B": 0, "atoms": [{"atom": "H264", "bonds_angstrom": {"N9": 1.021}, "iao_charge": 0.3}], "new_bonds_angstrom": {"N9–H264": 1.02}, "largest_move_of_a_host_atom_angstrom": {"within 5 Å": 0.3, "beyond": 0.19}, "included_correction_for_periodic_images_eV": 0.07, "near_atoms_angstrom": {"Ga22": [1.28, -1.3, -0.77], "Ga19": [-1.7, -0.46, -0.92], "Ga23": [0.43, 1.82, -0.72], "N34": [-1.75, -0.49, 1.07], "N37": [1.32, -1.25, 1.15], "N38": [0.45, 1.8, 1.2], "N9": [1.8, 0.55, -1.37], "N5": [-1.27, 1.37, -1.5], "N4": [-0.42, -1.86, -1.51], "Ga49": [-0.46, -1.78, 1.76], "Ga50": [-1.31, 1.25, 1.82], "Ga54": [1.79, 0.53, 1.79], "H264": [1.56, 0.65, -2.36], "Ga16": [-2.62, 2.51, -0.64], "N33": [-0.9, -3.56, 1.12], "Ga18": [-1.0, -3.62, -0.85], "N31": [-2.64, 2.53, 1.25]}}, "change of HSE06's formation energy in a cell of twice the area, eV": 0.0, "higher_forms_without_the_electronic_search": {"r²SCAN": [{"eV_higher": 0.7, "net_spin_moment_mu_B": 0, "new_bonds_angstrom": {"Ga23–O206": 1.97, "N38–H264": 1.02, "O155–Hf201": 2.69, "Hf226–O262": 2.36}, "broken_bonds_angstrom": {"Ga23–N38": 3.25, "Hf201–O210": 3.19, "O206–Hf226": 3.25, "Hf226–O233": 3.04}}, {"eV_higher": 0.98, "net_spin_moment_mu_B": 0, "new_bonds_angstrom": {"Ga19–O217": 2.07, "N34–H264": 1.01}, "broken_bonds_angstrom": {"Ga19–N34": 3.17, "Hf184–O233": 2.85, "Hf226–O233": 3.26, "O240–Hf263": 2.93}}, {"eV_higher": 1.09, "net_spin_moment_mu_B": 0, "new_bonds_angstrom": {"N9–H264": 1.02}}, {"eV_higher": 1.72, "net_spin_moment_mu_B": 0, "new_bonds_angstrom": {"N4–H264": 1.02, "Ga18–H264": 1.92}, "broken_bonds_angstrom": {"Hf226–O233": 3.27}}, {"eV_higher": 1.9, "net_spin_moment_mu_B": 0, "new_bonds_angstrom": {"N34–H264": 1.02, "Ga59–H264": 1.91}, "broken_bonds_angstrom": {"N34–Ga59": 2.64}}]}}, {"charge": "0", "formation_energy_eV": {"HSE06": 2.88, "HISS": 3.02, "r²SCAN": 2.75}, "in_HSE06": {"net_spin_moment_mu_B": 1, "atoms": [{"atom": "H264", "bonds_angstrom": {}, "iao_charge": 0.05}], "largest_move_of_a_host_atom_angstrom": {"within 5 Å": 0.05, "beyond": 0.05}, "hirshfeld_spins": {"H264": 0.32, "N34": 0.08, "N38": 0.06, "N9": 0.06}, "hyperfine_couplings_MHz": [{"atom": "H264", "isotope": "H-1", "isotropic": 1096.8, "principal_values": [1095.0, 1096.6, 1098.8]}, {"atom": "N34", "isotope": "N-14", "isotropic": 19.7, "principal_values": [15.4, 15.4, 28.1]}, {"atom": "N38", "isotope": "N-14", "isotropic": 14.1, "principal_values": [10.7, 10.7, 21.0]}, {"atom": "N37", "isotope": "N-14", "isotropic": 10.3, "principal_values": [7.2, 7.2, 16.4]}], "localised_orbitals": [{"eV": 0.11, "spin": "up", "filling": 1.0, "share_on_the_near_atoms": 0.69, "largest_shares": {"H264": 0.27, "N34": 0.09, "N38": 0.08, "N37": 0.06}}, {"eV": 2.41, "spin": "down", "filling": 0.0, "share_on_the_near_atoms": 0.8, "largest_shares": {"H264": 0.4, "N34": 0.06}}], "included_correction_for_periodic_images_eV": 0.0, "near_atoms_angstrom": {"H264": [0.0, 0.0, 0.0], "Ga22": [1.31, -1.28, -0.76], "Ga19": [-1.67, -0.47, -0.96], "Ga23": [0.56, 1.69, -0.89], "N34": [-1.74, -0.51, 1.08], "N38": [0.5, 1.78, 1.13], "N37": [1.35, -1.29, 1.19], "N5": [-1.26, 1.37, -1.56], "N4": [-0.41, -1.91, -1.53], "N9": [1.95, 0.46, -1.46], "Ga50": [-1.26, 1.24, 1.79], "Ga49": [-0.44, -1.8, 1.76], "Ga54": [1.83, 0.52, 1.77], "Ga16": [-2.58, 2.49, -0.66], "N31": [-2.61, 2.51, 1.24], "N33": [-0.88, -3.58, 1.12], "Ga18": [-0.97, -3.65, -0.85]}}, "change of HSE06's formation energy in a cell of twice the area, eV": 0.0}, {"charge": "−1", "formation_energy_eV": {"HSE06": 4.34, "HISS": 4.85, "r²SCAN": 3.7}, "in_HSE06": {"net_spin_moment_mu_B": 0, "atoms": [{"atom": "H264", "bonds_angstrom": {"Ga22": 1.751, "Ga19": 1.783, "Ga23": 1.827}, "bond_angles_degrees": [109.1, 110.5, 111.4], "iao_charge": -0.22}], "new_bonds_angstrom": {"Ga19–H264": 1.78, "Ga22–H264": 1.75, "Ga23–H264": 1.83}, "largest_move_of_a_host_atom_angstrom": {"within 5 Å": 0.14, "beyond": 0.17}, "localised_orbitals": [{"eV": 0.93, "spin": "both", "filling": 1.0, "share_on_the_near_atoms": 0.8, "largest_shares": {"H264": 0.29, "N9": 0.09, "N4": 0.08, "N5": 0.08}}], "included_correction_for_periodic_images_eV": 0.07, "near_atoms_angstrom": {"H264": [0.02, -0.02, -0.27], "Ga22": [1.23, -1.2, -0.74], "Ga19": [-1.58, -0.44, -0.92], "Ga23": [0.54, 1.63, -0.87], "N34": [-1.77, -0.51, 1.12], "N38": [0.5, 1.8, 1.15], "N37": [1.37, -1.29, 1.21], "Ga50": [-1.25, 1.24, 1.78], "N5": [-1.3, 1.43, -1.62], "Ga49": [-0.44, -1.78, 1.75], "N4": [-0.44, -1.97, -1.59], "N9": [2.01, 0.51, -1.52], "Ga54": [1.81, 0.52, 1.76], "Ga16": [-2.58, 2.52, -0.68], "N31": [-2.61, 2.52, 1.23], "N33": [-0.88, -3.58, 1.12], "Ga18": [-0.98, -3.66, -0.86]}}, "change of HSE06's formation energy in a cell of twice the area, eV": -0.02, "higher_forms_without_the_electronic_search": {"r²SCAN": [{"eV_higher": 0.29, "net_spin_moment_mu_B": 0, "new_bonds_angstrom": {"Ga18–H264": 1.74, "Ga29–H264": 1.72}}, {"eV_higher": 0.41, "net_spin_moment_mu_B": 0, "new_bonds_angstrom": {"Ga16–H264": 1.68, "Ga19–H264": 1.78}}, {"eV_higher": 0.52, "net_spin_moment_mu_B": 0, "new_bonds_angstrom": {"N4–Hf227": 2.58, "Ga19–H264": 1.74, "Ga22–H264": 1.54, "Hf214–O237": 2.45}, "broken_bonds_angstrom": {"N4–Ga22": 3.25}}, {"eV_higher": 0.64, "net_spin_moment_mu_B": 0, "new_bonds_angstrom": {"Ga49–H264": 1.83, "Ga50–H264": 1.76, "Ga54–H264": 1.9}}, {"eV_higher": 0.84, "net_spin_moment_mu_B": 0, "new_bonds_angstrom": {"N1–Hf250": 2.46, "Ga16–H264": 1.71, "Ga17–H264": 1.77}, "broken_bonds_angstrom": {"Hf178–O186": 2.95}}]}}], "agreement_of_the_functionals": {"formation_energies_of_one_sign": "3 of 3"}, "run_times": ["r²SCAN relaxation in our DFT code (263 atoms): 176 s on 16 vCPUs (AMD EPYC).", "search of the defect's forms with the learned potential PET-MAD, 2 runs (264 atoms): 342 to 551 s each on 16 vCPUs (Intel Xeon).", "r²SCAN single point with a search for lower states in our DFT code (263 atoms): 182 s on 32 vCPUs (AMD EPYC).", "r²SCAN rough single points on the proposed forms in our DFT code, 4 runs (264 atoms): 244 to 285 s each on 16 vCPUs (AMD EPYC 9755, Intel Xeon 6975P-C).", "r²SCAN relaxation in our DFT code, 26 runs (264 atoms): 14 to 26 s each on one H100.", "relaxations with a learned potential, and not DFT, 6 runs (264 atoms): 8 to 19 s each on one shared H100.", "r²SCAN single point with a search for lower states in our DFT code, 3 runs (264 atoms): 17 to 18 s each on one H100.", "HSE06 relaxation in our DFT code, 2 runs (263 to 526 atoms): 33 to 49 s each on one H200.", "HSE06 single point with a search for lower states in our DFT code (263 atoms): 1,140 s on 32 vCPUs (AMD EPYC).", "HSE06 relaxation in our DFT code, 6 runs (264 to 527 atoms): 20 to 134 s each on one H100.", "HSE06 single point with a search for lower states in our DFT code, 6 runs (264 atoms): 54 to 75 s each on one H100.", "HISS single point with a search for lower states in our DFT code, 3 runs (264 atoms): 68 to 80 s each on one H100.", "HISS single point with a search for lower states in our DFT code (263 atoms): 1,463 s on 32 vCPUs (AMD EPYC).", "TASK single point with a search for lower states in our DFT code, 3 runs (264 atoms): 18 to 19 s each on one H100.", "TASK single point with a search for lower states in our DFT code (263 atoms): 170 s on 32 vCPUs (AMD EPYC)."]}